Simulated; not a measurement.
{"formula": "CrPtB", "space_group": "Cmcm", "property": "orbital make-up of the electronic states", "method": {"name": "r²SCAN, with Löwdin's projections of the states", "program": "our DFT code", "known_error": "In our tests on 61 crystals, our DFT code and VASP agreed within 0.05 eV on a centre and 1 point on a share nine times in ten, but another choice of orbitals often changes a share by 10 to 60% of itself, and typically moves a centre by 0.1 eV, or by 0.3 for an early metal's d and 0.7 for a metal's p."}, "notes": ["Our DFT code projects the states on free atoms' orbitals, made orthogonal by Löwdin's method, and our own script averages over energy, so counts and shares are approximate.", "A shell's centre is the mean energy of the middle 80% of its filled states, over all its element's atoms, and its marks are the means around their 10% and 90% points. Its count includes its share of the bonds, so a formally empty shell has one too.", "Energies are from the Fermi level, and states are counted down to −12 eV, or −17 for Cr 3d and B 2p. A shell may have gaps between its marks, so its centre is a mean and needn't be a level. Weight in a distant band can pull a mark far out, and the centre too.", "Densities of states are of both spins, and are converged to about 5%, except beside narrow peaks and in dips. Those at the Fermi level are averaged over about 0.1 eV, so beside a steep edge they take in its tail.", "The rest of the states lies in shells that aren't named, such as most elements' outer s, or in no orbital, as between the atoms. Most metals' empty p shells aren't projected on, so their neighbours' counts and shares take in part of that weight.", "These states are calculated without spin–orbit coupling, which would split Pt 5d.", "The remaining notes are on the crystal's structure and ground state.", "r²SCAN puts the magnetic metals Cr, Fe and Co too low in energy beside many of their compounds, so one that has been made can seem unstable, most of all where that element is among its competing phases.", "r²SCAN can give a metal moments that are too large, or that the real one lacks, and can choose the wrong order."], "structure": {"cell": {"a": 3.346, "b": 13.866, "c": 2.923}, "sites": [["Cr", "4c", 0, 0.0778, 0.25], ["Pt", "4c", 0, 0.3115, 0.25], ["B", "4c", 0, 0.4662, 0.25]], "relaxed_in": "r²SCAN", "starting_structure": "a calculated one from the Alexandria database"}, "values": {"filled_shells": {"Cr 3d": {"electrons_per_atom": 5.0, "centre_eV": -2.61, "lower_mark_eV": -6.1, "upper_mark_eV": -0.6}, "Pt 5d": {"electrons_per_atom": 8.9, "centre_eV": -3.7, "lower_mark_eV": -6.0, "upper_mark_eV": -1.2}, "B 2p": {"electrons_per_atom": 2.6, "centre_eV": -5.36, "lower_mark_eV": -9.5, "upper_mark_eV": -2.0}}, "states_at_the_fermi_level_per_eV_per_atom": 0.42, "mean_states_per_eV_per_atom_in_ranges_from_the_fermi_level": {"−1.5 to 0 eV": 0.7, "−0.3 to 0 eV": 0.44, "0 to 0.3 eV": 0.48, "0 to 1.5 eV": 0.56}, "shares_at_the_fermi_level_percent": {"Cr 3d": 52, "Pt 5d": 32, "B 2p": 8, "the rest": 9}, "states_at_the_fermi_level_per_eV_per_atom_of_its_element": {"Cr 3d": 0.65, "Pt 5d": 0.4, "B 2p": 0.098}}, "ground_state": {"method": "r²SCAN", "program": "our DFT code", "energy_above_hull_meV_per_atom": 44, "magnetic_order": "antiferromagnetic"}, "notes_on_the_results": {"notes": ["Within 1.5 eV of the Fermi level the density of states, per eV and atom and averaged over about 0.1 eV, is highest (1.46) at the lower end of that range. Within 1.5 eV of the Fermi level it is lowest (0.39) at −0.10 eV."]}, "run_times": {"this_property": ["Our DFT code, r²SCAN single point with density of states (6 atoms, 1,452 k-points, 8,800-point k-mesh for the density of states, spin-polarised): 85 s on 16 vCPUs (AMD EPYC)."]}}